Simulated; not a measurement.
{"formula": "La2Sc2Sn2O", "space_group": "I4/mmm", "property": "phonon-limited electrical resistivity", "method": {"name": "An attempt at harmonic phonons and their coupling to each spin's electrons by linear response in PBEsol, without spin–orbit coupling, and then at the Boltzmann equation with the spins held as they came out, whose result our own script scales to the converged plasma energies", "program": "dft"}, "notes": ["Magnons and disorder of the spins are left out. They add to the resistivity and mix the two spins' currents, the more so the nearer the ordering temperature is, which isn't calculated here.", "These numbers are for spins that are held in order, which can itself make directions differ. If the real crystal orders only below 300 K, or not at all, then at 300 K its current isn't polarised, and any disordered moments may scatter more than the phonons do.", "It's in PBEsol since we don't run r²SCAN's linear response on magnets.", "The remaining notes are on the crystal's structure and ground state.", "r²SCAN can give a metal moments that are too large, or that the real one lacks, and can choose the wrong order."], "caution": "Some of these results are doubtful; see the notes after them.", "values": {"resistivity_300K_microohm_cm": null}, "structure": {"cell": {"a": 4.473, "c": 17.102}, "sites": [["La", "4e", 0, 0, 0.1729], ["Sc", "4c", 0, 0.5, 0], ["Sn", "4e", 0, 0, 0.3767], ["O", "2a", 0, 0, 0]], "relaxed_in": "r²SCAN", "starting_structure": "a calculated one from the Alexandria database"}, "ground_state": {"method": "r²SCAN", "program": "dft", "energy_above_hull_meV_per_atom": 0, "magnetic_order": "ferromagnetic", "kind_of_order_is_decided_in_this_method": false}, "notes_on_the_results": {"notes": ["No value is given. PBEsol loses or turns 47% of its moments, so the response would be of another state than the ground state's. Either state may be the real one.", "Its moments change by 100% with the smearing and k-points of the linear response, so they are too fragile for it. The run's numbers follow all the same. They may be far off.", "The DFT code relaxed the crystal again in PBEsol, starting from the ground state's magnetic order, where its volume is 3.9% smaller. The moments within its atoms' spheres are 52% below the ground state's, and its net moment is 1.13 μB per formula unit, against the ground state's 1.84. Linear response gave its harmonic phonons and their coupling to each spin's electrons, on a mesh that stands for a supercell 13 Å wide.", "With the spins held as they came out, the Boltzmann equation gives a perfect crystal 101 μΩ cm from phonons at 300 K, as the inverse of its mean conductivity. It is 94.8 in the plane of a and b, and 116 along c. The mean free path, weighted by the current, is 2.34 nm. That is so short that a real crystal's resistivity would begin to saturate.", "Carriers, in PBEsol: those of each spin have a plasma energy of 1.63 eV and 0.77 states per eV per atom, with λ = 0.42 and λ_tr = 0.56. λ_tr counts each collision by how much it turns the current.", "The two spins conduct alike along every direction, so the current isn't polarised.", "By Drude's formula, the resistivity is scaled from the plasma energies on the Fermi surface's mesh to the converged ones. On half as many points along each axis of that mesh, it differs by up to 9%. For a spin that carries much of the current, the density of states on the mesh for the Fermi surface is 4% above the converged one, so λ is probably about as much too high. The phonons' own mesh wasn't refined. The phonons were calculated directly at none of the wavevectors that would double the primitive cell, so an instability there could be missed."], "on_the_method": {"known_error": "It leaves out magnons and disorder of the spins, and in our tests it gave 0.24 to 0.79 times the measured resistivities of seven magnets that are ordered at 300 K, and Fe's current a polarisation of 21%, against 77% measured in a film (arXiv:2412.20531). Those runs had passed the checks that this one failed."}}, "run_times": {"this_property": ["PBEsol single point, 2 runs (7 atoms, spin-polarised): 13 s (75 k-points) and 34 s (512 k-points) on 4 vCPUs (Intel Xeon).", "PBEsol relaxation (7 atoms, 243 k-points, spin-polarised, 6 steps): 33 s on 4 vCPUs (Intel Xeon).", "PBEsol DFPT electron–phonon coupling with its ground state and Boltzmann resistivity (7 atoms, 243 k-points, 9-point q-mesh, 4,608-point fine k- and q-mesh, spin-polarised): 39 min on 60 vCPUs (Intel Xeon).", "Together these used 39 vCPU-hours."]}}